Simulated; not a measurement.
{"formula": "YAgW2O8", "space_group": "P-1", "property": "electric field gradients and quadrupole couplings", "method": {"name": "r²SCAN", "program": "dft", "known_error": "In our tests on 74 crystals, 83 quadrupole couplings of various elements lay typically 10% from the measured ones, and within 25% four times in five, though small ones can be far off."}, "notes": ["The gradients are for atoms at rest. Vzz is the tensor's principal value of largest size. A coupling is the size of eQVzz/h, for the isotope's tabulated quadrupole moment Q (Stone, IAEA, INDC(NDS)-0833, 2021). A site's number counts its element's sites in the structure's order.", "Spin–orbit coupling is left out, which can move the gradients at and beside W. In our tests it moved some heavy elements' by next to nothing, and Bi's in Bi₂Se₃ by over half.", "We haven't compared a gradient at W with measurement, so the known error doesn't cover it.", "The remaining notes are on the crystal's structure and ground state.", "r²SCAN puts Cu's and Ag's filled d levels too high, so such a compound's gap is typically 0.8 to 1.5 eV too narrow, and can close."], "caution": "Some of these results are doubtful; see the notes after them.", "values": {"sites": {"Ag": {"Vzz_1e21_V_per_m2": -11.9, "asymmetry": 0.87}, "Y": {"Vzz_1e21_V_per_m2": 12.3, "asymmetry": 0.16}, "W": {"Vzz_1e21_V_per_m2": -28.2, "asymmetry": 0.6}, "O1": {"Vzz_1e21_V_per_m2": 3.49, "asymmetry": 0.17, "Vzz_axis": "at 20° to its shortest bond (to W)", "isotope": "17O", "quadrupole_coupling_size_MHz": 2.16, "highest_NQR_line_MHz": 0.645}, "O2": {"Vzz_1e21_V_per_m2": -1.88, "asymmetry": 0.75, "Vzz_axis": "at 77° to its shortest bond (to W)", "isotope": "17O", "quadrupole_coupling_size_MHz": 1.16, "highest_NQR_line_MHz": 0.32}, "O3": {"Vzz_1e21_V_per_m2": -2.02, "asymmetry": 0.68, "Vzz_axis": "at 76° to its shortest bond (to W)", "isotope": "17O", "quadrupole_coupling_size_MHz": 1.25, "highest_NQR_line_MHz": 0.348}, "O4": {"Vzz_1e21_V_per_m2": 4.29, "asymmetry": 0.13, "Vzz_axis": "at 23° to its shortest bond (to W)", "isotope": "17O", "quadrupole_coupling_size_MHz": 2.66, "highest_NQR_line_MHz": 0.794}}}, "structure": {"cell": {"a": 5.199, "b": 5.708, "c": 6.3, "alpha": 63.64, "beta": 68.54, "gamma": 87.55}, "sites": [["Ag", "1a", 0, 0, 0], ["Y", "1e", 0.5, 0.5, 0], ["W", "2i", 0.2609, 0.8208, 0.481], ["O", "2i", 0.1303, 0.1916, 0.3137], ["O", "2i", 0.2482, 0.7138, 0.2614], ["O", "2i", 0.2894, 0.5221, 0.7315], ["O", "2i", 0.3881, -0.0309, 0.7196]], "relaxed_in": "r²SCAN", "starting_structure": "a calculated one from the Materials Project"}, "ground_state": {"method": "r²SCAN", "program": "dft", "energy_above_hull_meV_per_atom": 51, "magnetic_order": "none"}, "notes_on_the_results": {"notes": ["By Löwdin's projections, O1's p orbital along the axis of Vzz holds 1.60 electrons, and the two across it 1.70 each on average; O3's p orbital along the axis of Vzz holds 1.65 electrons, and the two across it 1.60 each on average; O4's p orbital along the axis of Vzz holds 1.59 electrons, and the two across it 1.70 each on average. These counts move charge from anions to cations, so they compare only between sites with like neighbours, and to about 0.03 electron. In our tests an imbalance of under 0.2 electron followed the gradient poorly.", "Where the asymmetry is near 1, Vzz's sign and axis say little.", "The remaining notes are on the crystal's structure and ground state.", "The crystal lies 51 meV per atom above another structure of this formula, one from the Materials Project in space group C2/m."]}, "run_times": {"this_property": ["r²SCAN single point with electric field gradients (12 atoms, 294 k-points): 13 s on 16 vCPUs (AMD EPYC).", "r²SCAN single point (12 atoms, 294 k-points): 13 s on 16 vCPUs (AMD EPYC).", "Together these used 6.9 vCPU-minutes."]}}